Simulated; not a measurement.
{"formula": "EuCl3", "space_group": "P2_1/m", "property": "relaxed structure and formation energy", "method": {"name": "r²SCAN+rVV10", "program": "dft", "known_error": "On compounds with a large volume per atom in our tests, it missed measured formation enthalpies by 0.06 eV per atom and volumes by 1.7% on average. Its competing phases and elements may have used any of our builds. Put on one zero, their energies agreed within 0.13 meV per atom in nine of ten, but about one magnetic run in fifty ended in another state."}, "notes": ["A learned potential took the relaxation's first steps, and DFT finished it. No distortion of lower symmetry was looked for, except any that an order of spins or orbitals brings, so the crystal may be unstable against one.", "The hull is built from a list of measured and predicted phases of these elements, in the same method. Most of those were relaxed by a learned potential and then loosely by DFT, which in a few left the potential's cell as it was.", "A label such as Cl1 counts that element's sites, in the structure's order.", "r²SCAN puts Eu's filled 4f levels too high, which narrows the gap of a compound of divalent Eu or closes it, and its volume can be 5% too small. It also binds trivalent Eu too weakly, by about 0.6 eV for each Eu atom beyond its usual error, in our test against measurement.", "Beside the open 4f shell of trivalent Ce, Eu or Yb, the gap in r²SCAN+rVV10 usually opens at the 4f levels, and was 4 to 8 times too narrow in our tests on five oxides.", "r²SCAN+rVV10 can choose the wrong magnetic order, or give one to a crystal that really has none."], "caution": "Some of these results are doubtful; see the notes after them.", "values": {"formation_energy_eV_per_atom": -2.365, "energy_above_hull_meV_per_atom": 31, "cohesive_energy_eV_per_atom": 3.95, "band_gap_eV": 0.09, "gap_is_direct": false, "least_direct_gap_eV": 0.14, "density_g_per_cm3": 4.37, "volume_Å3_per_atom": 24.56, "magnetic_order": "ferromagnetic", "kind_of_order_is_decided_in_this_method": true, "net_moment_μB_per_formula_unit": 6.0, "dimensions_of_bonding": 3, "is_polar": false, "nearest_neighbours_Å": {"Eu–Cl": 2.86}, "neighbours": {"Eu": "9 Cl at 2.86 to 2.92 Å [EuCl₉ tricapped trigonal prism]", "Cl1": "3 Eu (2 at 2.86 and 1 at 2.92 Å)", "Cl2": "3 Eu (2 at 2.88 and 1 at 2.89 Å)", "Cl3": "3 Eu (2 at 2.87 and 1 at 2.89 Å)"}, "lowest_mixture_of_other_formulas": [{"formula": "Eu2Cl5", "space_group": "C2/c", "share_of_atoms": 0.875, "formation_energy_eV_per_atom": -2.708, "structure_is_by_analogy": true}, {"formula": "Cl2", "space_group": "Cmce", "share_of_atoms": 0.125, "formation_energy_eV_per_atom": -0.207, "structure_is_from": "the Materials Project"}], "energy_above_that_mixture_meV_per_atom": 31}, "measured": ["Measured on EuCl3 (hexagonal, P63/m): density 4.41 g/cm³ (298 K, X-ray density).", "Measured on EuCl3 (hexagonal, P63/m): density 4.4 g/cm³.", "Measured on EuCl3 (P63/m): density 4.471 g/cm³ (308 K).", "Measured on EuCl3 (P63/m): formation enthalpy -220.4 kcal/mol (298 K, critical evaluation of experiments).", "Measured on EuCl3 (P63/m): formation enthalpy -936 kJ/mol (298 K).", "Measured on EuCl3 (hexagonal, P63/m): formation enthalpy -916 kJ/mol, or -2.37 eV/atom."], "structure": {"cell": {"a": 7.279, "b": 4.193, "c": 7.412, "beta": 119.69}, "sites": [["Eu", "2e", 0.1658, 0.25, 0.3297], ["Cl", "2e", 0.1155, 0.25, 0.9136], ["Cl", "2e", 0.579, 0.25, 0.6988], ["Cl", "2e", 0.8055, 0.25, 0.3939]], "relaxed_in": "r²SCAN+rVV10", "before_relaxation": {"source": "a calculated one from the Materials Project", "space_group": "P2_1/m", "cell": {"a": 7.435, "b": 4.223, "c": 7.486, "beta": 119.54}, "sites": [["Eu", "2e", 0.1682, 0.25, 0.3323], ["Cl", "2e", 0.1075, 0.25, 0.9125], ["Cl", "2e", 0.583, 0.25, 0.6968], ["Cl", "2e", 0.8066, 0.25, 0.3907]]}}, "notes_on_the_results": {"notes": ["Through its 9 Cl, Eu shares faces with 2 Eu, and edges with 6 Eu.", "The formation energy is relative to distorted bcc Eu (antiferromagnetic in r²SCAN+rVV10) and Cl₂ molecules.", "Another structure of this formula, one built by analogy with a form of TbCl₃, in space group Cmcm, lies 10 meV per atom above the crystal.", "Its Eu has a moment of about 6 μB, which marks it as trivalent, or nearly so. The real trivalent ion has no moment in its ground state, since its orbital moment, which is left out here, cancels its spin. r²SCAN+rVV10 also puts its one empty majority-spin 4f level at or just above the Fermi level, which closes any real gap or makes it far too narrow.", "The band gap is indirect, from a point near k = (0, 0.35, 0.5) to a point near k = (0, 0.39, 0). Both edges of the gap belong to the majority spin. The least direct gap within one spin lies at a point near k = (0.47, 0, 0.07). Here k is in the reciprocal axes of the conventional cell."]}, "run_times": {"relaxation_and_ground_state": ["r²SCAN+rVV10 single point, 5 runs (8 atoms, spin-polarised): from 13 s (48 k-points) to 17 s (96 k-points, light settings) on 4 vCPUs (AMD EPYC), summing to 76 s.", "r²SCAN+rVV10 single point, 13 runs (spin-polarised): from 9 s (16 atoms, 48 k-points, light settings) to 23 s (16 atoms, 240 k-points) on 16 vCPUs (AMD EPYC), summing to 2.6 min.", "r²SCAN+rVV10 relaxation, 3 runs (8 atoms, spin-polarised): from 21 s (448 k-points, 2 steps) to 23 s (180 k-points, 7 steps) on 16 vCPUs (AMD EPYC), summing to 65 s.", "r²SCAN+rVV10 single point with band energies, 3 runs (8 atoms, 480 k-points, spin-polarised): from 15 s (bands at 24 k-points) to 26 s (bands at 186 k-points) on 16 vCPUs (AMD EPYC), summing to 61 s.", "Together these used 81 vCPU-minutes."]}}